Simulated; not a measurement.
{"film": "amorphous Zn₂SiO₄", "gas": "CH₃OH", "bond": "Si–O", "reaction": "Si–O + CH₃OH → Si–OCH₃ + H–O", "method": "Plane-wave PAW DFT in VASP 6.6.1, at Γ, in fixed periodic cells with one molecule and no spin. The learned potential PET-MAD, with D3(BJ), proposed paths from each bond's roomiest sides, chose the bonds that DFT repeats, and chose the optimiser's steps. r²SCAN+rVV10 converged every minimum and saddle on its own forces at 400 eV, and relaxed down both sides of each saddle. Vibrations, and the energies that an outcome or a doubt quotes, are also at those settings. The other energies are single points at those structures, at 600 eV and with harder PAW datasets for most non-metals, in r²SCAN+rVV10, r²SCAN, rev-vdW-DF2 and PBE0-D3(BJ), of which the last three may prefer other structures. The top and the products were also tried as a triplet and with opposed spins, in r²SCAN+rVV10.", "cells": "The film is modelled by 5 periodic cells, with no surface, which were chosen from 8 for a low energy and a wide gap. They were quenched from the melt, with springs to keep hot anions from pairing: 5 by the learned potential NEP89, under 1 GPa, at a median of about 8 K/ps. The learned potential PET-MAD-S 1.6 then annealed each briefly and kept whichever of 320 or more local disturbances lowered it, and r²SCAN+rVV10 relaxed it to zero stress. This record uses 3 of them, with their atoms relaxed again in VASP.", "atoms_in_a_cell": {"O": 64, "Si": 16, "Zn": 32}, "check_against_measurements": "These reactions missed our check against the literature, which is thin, and covers only H₂O and H₂ at Si–O, Ge–O, Si–Si and Si–N. With zero-point energies, r²SCAN+rVV10's lowest energies of reaction were 0.5 to 1.6 eV under four measured enthalpies, in silica, a sodium silicate and amorphous silicon, with one sign right. That mean error of 1.1 eV, or 530% of their size, misses both our first mark of 35% and the looser 0.3 eV that replaced it. Looking afterwards, we found each measured value between our lowest and typical ones, so these quickly made cells' most strained bonds are probably weaker than those that such measurements see. Only two of three measured orders were right, as H₂ came out harder to free from silicon than from its nitride. Two barriers met their mark of 25% on average, which says little: H₂'s release from silicon was 36% too high, and SiO₂'s typical barrier for H₂O matched a value that a model only extrapolates from the growth of cracks.", "known_errors": "In 14 such reactions of small molecules, all four functionals put the top too low against CCSD(T), by 0.16 to 0.23 eV on average (12 to 18%). So their agreement doesn't bound the error, and a rate may be 10³ to 10⁴ times too high at 25 °C, though tunnelling would raise the true one. Their energies of reaction were 0.03 to 0.05 eV off (4 to 8%). At 26 bonds in films, none of them a sulphide or selenide, our second DFT code agreed in r²SCAN+rVV10 to about 0.01 eV (1 to 2%). So did a 2×2×2 mesh, but for In₂O₃ and silicon's Si–Si, where it was 0.05 to 0.08 eV higher (3 to 13%). The search can miss the molecule's lowest pose near a bond, which leaves a barrier too low. The rest is by the learned potential. In a cell twice as wide, tops moved by 0.05 eV on average (3%) and products by 0.08 eV (13%), mostly down. The choice of random bonds leaves a typical value unsure by about 0.2 eV (11% of a top, and 27% of an energy of reaction), and a lowest value depends on these cells' few most strained bonds. The search is less sure in a film with a metal. In three of six such cases, twice the effort found a top or products 0.3 to 0.4 eV lower (about half the lowest values' mean size). It moved medians by up to 0.4 eV (45% of their mean size) for H₂O, and by up to 1.9 eV (160%) for HBr in Al₂O₃, so a large molecule's typical values in a dense film mean little.", "definitions": "The molecule H–Y splits across one of the film's bonds M–X, to give M–Y and X–H. Here M is Si, X is O, and Y is the molecule's O. In a silicate X may have no second Si, so that the reaction there cuts no bridge between two Si. Energies over the free gas include the strain of making room in a cell of fixed volume, which a surface would spare, and which can outweigh the bonds' own energies in a dense film or for a large molecule. The molecule reacts alone, inside the film. A second molecule, a surface, a charge or a radical can lower the barrier greatly. Other reactions, as where H goes to an atom that isn't bonded to M, weren't searched, and may be easier or end lower. These products too may lie lower once they have moved further apart. The top is the path's highest saddle, and the barrier counts from the lowest minimum found before it, which is usually the intact molecule near the bond or bound to M. Its way through the film to that minimum isn't included, and may be the slower step. The potential also proposed other forms of the molecule and of the products near the path's two ends, and the ways between those and the path weren't followed. The energy of reaction is that of the products' lowest form found. Where the film relaxed lower once the gas was taken away, energies count from that. Rates are for one bond, by harmonic transition-state theory, with no tunnelling or back reaction. Only the molecule, M, X and X's own H vibrate, none more softly than 60 cm⁻¹. A prefactor goes with the barrier as given, and so holds the zero-point term. The rate at 1 bar is the rate once there times the chance that a molecule is there, in equilibrium with an ideal gas, and free energies have each gas at 1 bar. The film needn't last at these temperatures.", "search": "The cells have 192 such bonds. The potential searched 24 at random, and 24 more whose tops or products were their cell's lowest in a quicker look at the rest. At the random ones it found a saddle at 24. Those counts aren't DFT's. At each bond with a barrier the potential then tried eight more poses of the intact molecule, and any in which the film had moved far or settled was passed over. DFT relaxed the lowest if it looked likely to add at least 0.08 eV and a tenth to the barrier, beyond any lasting change of the film at the path's start. ", "summary_eV": {"the lowest top over the free gas": {"r²SCAN+rVV10": -0.09, "r²SCAN": 0.43, "rev-vdW-DF2": 0.34, "PBE0-D3(BJ)": 0.11, "note": "A rearrangement of the film's own is taken out of it. M and X stay bonded. The path's own end is only 0.10 eV under its top, so the way on to the products' lowest form may pass higher."}, "the barrier at the bond with the lowest top": {"r²SCAN+rVV10": 1.06, "r²SCAN": 1.07, "rev-vdW-DF2": 1.15, "PBE0-D3(BJ)": 1.08, "note": "A rearrangement of the film's own is taken out of it. M and X stay bonded. The path's own end is only 0.10 eV under its top, so the way on to the products' lowest form may pass higher."}, "the lowest energy of reaction": {"r²SCAN+rVV10": -0.69, "r²SCAN": -0.15, "rev-vdW-DF2": -0.35, "PBE0-D3(BJ)": -0.41, "note": "A rearrangement of the film's own is taken out of it."}, "a typical top over the free gas": {"r²SCAN+rVV10": 2.75, "r²SCAN": 3.3, "rev-vdW-DF2": 3.13, "PBE0-D3(BJ)": 2.89, "note": "It's over 3 bonds. M and X stay bonded at 1 of them. A doubt at one of them: With the gas taken from the path's start, the film relaxes to a form 0.17 eV over its first, so energies over the bare film may be too high by as much, and the barrier off by as much. The path's stretches weren't all joined by saddles' own descents, so it may have a further hump. A doubt at one of them: With the gas taken from the path's start, the film relaxes to a form 0.10 eV over its first, so energies over the bare film may be too high by as much, and the barrier off by as much."}, "a typical barrier": {"r²SCAN+rVV10": 0.88, "r²SCAN": 0.89, "rev-vdW-DF2": 0.79, "PBE0-D3(BJ)": 0.88, "note": "It's over 3 bonds. M and X stay bonded at 1 of them. A doubt at one of them: With the gas taken from the path's start, the film relaxes to a form 0.17 eV over its first, so energies over the bare film may be too high by as much, and the barrier off by as much. The path's stretches weren't all joined by saddles' own descents, so it may have a further hump. A doubt at one of them: With the gas taken from the path's start, the film relaxes to a form 0.10 eV over its first, so energies over the bare film may be too high by as much, and the barrier off by as much."}, "a typical energy of reaction": {"r²SCAN+rVV10": 1.85, "r²SCAN": 2.4, "rev-vdW-DF2": 2.3, "PBE0-D3(BJ)": 1.97, "note": "It's over 3 bonds. M and X stay bonded at 1 of them. A doubt at one of them: With the gas taken from the path's start, the film relaxes to a form 0.17 eV over its first, so energies over the bare film may be too high by as much, and the barrier off by as much. A doubt at one of them: With the gas taken from the path's start, the film relaxes to a form 0.10 eV over its first, so energies over the bare film may be too high by as much, and the barrier off by as much."}}, "methods_agree_on": {"the sign of the lowest energy of reaction": true, "the sign of a typical energy of reaction": true, "the order of the bonds' tops": true, "the order of their energies of reaction": true}, "bonds": [{"cell": 1, "atoms_M_and_X": [67, 15], "chosen_for": "being typical", "outcome": "The path has one saddle. The barrier counts from another minimum of the molecule's, which lies 1.10 eV under the path's start. The molecule rests on another atom than M, and the barrier includes its move from there, where it may split more easily. The products' lowest form is 0.06 eV under the path's own end.", "over_the_free_gas_and_the_bare_film_eV": {"before the top": {"r²SCAN+rVV10": 1.56, "r²SCAN": 2.13, "rev-vdW-DF2": 1.9, "PBE0-D3(BJ)": 1.73}, "top": {"r²SCAN+rVV10": 3.12, "r²SCAN": 3.69, "rev-vdW-DF2": 3.38, "PBE0-D3(BJ)": 3.26}, "products": {"r²SCAN+rVV10": 2.21, "r²SCAN": 2.77, "rev-vdW-DF2": 2.62, "PBE0-D3(BJ)": 2.31}}, "barrier_eV": {"r²SCAN+rVV10": 1.56, "r²SCAN": 1.56, "rev-vdW-DF2": 1.47, "PBE0-D3(BJ)": 1.53}, "r²SCAN+rVV10": {"zero-point_energies_to_add_eV": {"before the top": 0.16, "top": 0.1, "products": 0.13}, "top's_imaginary_wavenumber_with_the_rest_of_the_film_held_per_cm": 343, "bare_film": {"M's_neighbours_Å": "O 1.59, O 1.62, O 1.64, O 1.66", "X's_neighbours_Å": "Si 1.66, Si 1.67, Zn 2.18", "angles_at_X_from_M_degrees": [120, 121], "distances_Å": {"M–X": 1.66}, "Bader_charges": {"M": 3.23, "X": -1.62}, "gap_at_Γ_eV": {"r²SCAN+rVV10": 2.72, "PBE0-D3(BJ)": 4.84}}, "before the top": {"distances_Å": {"M–X": 1.68, "M–Y": 2.47, "Y–H": 1.01, "X–H": 3.37}, "Bader_charges": {"M": 3.22, "X": -1.62, "Y": -1.24, "H": 0.65}, "Y's_neighbours_Å": "H 1.01, C 1.42, Zn 2.04", "other_bonds_changed": {"made": {"O–Zn": 5, "Zn–O(Y)": 1}, "parted": {"O–Zn": 5}}, "gap_at_Γ_eV": {"r²SCAN+rVV10": 2.77, "PBE0-D3(BJ)": 4.85}}, "top": {"distances_Å": {"M–X": 2.29, "M–Y": 1.8, "Y–H": 1.02, "X–H": 1.58}, "Bader_charges": {"M": 3.21, "X": -1.51, "Y": -1.36, "H": 0.68}, "other_bonds_changed": {"made": {"O–Zn": 6}, "parted": {"O–Zn": 5}}, "gap_at_Γ_eV": {"r²SCAN+rVV10": 2.75, "PBE0-D3(BJ)": 4.86}}, "products": {"distances_Å": {"M–X": 2.74, "M–Y": 1.64, "Y–H": 3.18, "X–H": 0.98}, "Bader_charges": {"M": 3.24, "X": -1.46, "Y": -1.4, "H": 0.66}, "Y's_neighbours_Å": "C 1.41, Si 1.64", "other_bonds_changed": {"made": {"O–Zn": 6}, "parted": {"O–Zn": 6}}, "gap_at_Γ_eV": {"r²SCAN+rVV10": 2.72, "PBE0-D3(BJ)": 4.82}}, "atoms_about_M_at_the_top_Å": "Si(M) 0.00 0.00 0.00; O 1.26 -0.82 -0.61; O -0.73 0.93 -1.11; O -1.11 -1.11 0.45; O(Y) 0.35 0.36 1.72; H(H) 0.47 1.37 1.66; O(X) 1.00 2.04 0.32; Zn 0.25 -2.10 -1.77; H 1.77 -1.02 1.94; C 1.52 -0.10 2.42; H 2.33 0.59 2.29; Si 2.63 2.04 0.38; O -2.17 1.03 2.36; O 3.36 0.55 0.43; H 1.27 -0.24 3.46; Zn 0.08 3.77 0.64; O -0.88 3.69 -1.07; Si -1.17 1.11 3.63; O 0.15 2.14 3.39; O -0.75 -0.42 4.05; O 3.26 2.71 -0.93; O 2.92 2.81 1.79; Zn 2.24 2.44 3.61", "rates": {"25 °C": {"log10_prefactor_per_s": 13.8, "log10_rate_once_there_per_s": -12.5, "log10_rate_at_1_bar_per_s": -51.6, "its_range_over_the_methods": [-61.2, -51.6], "free_energy_of_reaction_eV": 2.93}, "400 °C": {"log10_prefactor_per_s": 13.6, "log10_rate_once_there_per_s": 1.9, "log10_rate_at_1_bar_per_s": -21.4, "its_range_over_the_methods": [-25.6, -21.4], "free_energy_of_reaction_eV": 3.69}, "900 °C": {"log10_prefactor_per_s": 13.5, "log10_rate_once_there_per_s": 6.8, "log10_rate_at_1_bar_per_s": -11.0, "its_range_over_the_methods": [-13.4, -11.0], "free_energy_of_reaction_eV": 4.65}}}, "doubts": ["Some of these results are doubtful; see the notes after them."], "notes_on_the_results": {"doubts": ["With the gas taken from the path's start, the film relaxes to a form 0.17 eV over its first, so energies over the bare film may be too high by as much, and the barrier off by as much.", "The path's stretches weren't all joined by saddles' own descents, so it may have a further hump."]}}, {"cell": 1, "atoms_M_and_X": [69, 4], "chosen_for": "being typical", "outcome": "The path has one saddle. The barrier counts from another minimum of the molecule's, which lies 0.37 eV under the path's start. The molecule rests on another atom than M, and the barrier includes its move from there, where it may split more easily. M and X stay bonded in the products.", "over_the_free_gas_and_the_bare_film_eV": {"before the top": {"r²SCAN+rVV10": 1.54, "r²SCAN": 2.07, "rev-vdW-DF2": 2.17, "PBE0-D3(BJ)": 1.65}, "top": {"r²SCAN+rVV10": 2.5, "r²SCAN": 3.05, "rev-vdW-DF2": 2.97, "PBE0-D3(BJ)": 2.65}, "products": {"r²SCAN+rVV10": 1.83, "r²SCAN": 2.37, "rev-vdW-DF2": 2.3, "PBE0-D3(BJ)": 1.95}}, "barrier_eV": {"r²SCAN+rVV10": 0.97, "r²SCAN": 0.98, "rev-vdW-DF2": 0.8, "PBE0-D3(BJ)": 1.0}, "r²SCAN+rVV10": {"zero-point_energies_to_add_eV": {"before the top": 0.15, "top": 0.02, "products": 0.12}, "top's_imaginary_wavenumber_with_the_rest_of_the_film_held_per_cm": 314, "bare_film": {"M's_neighbours_Å": "O 1.62, O 1.64, O 1.65, O 1.65", "X's_neighbours_Å": "Si 1.65, Zn 1.96, Zn 2.04", "angles_at_X_from_M_degrees": [90, 161], "distances_Å": {"M–X": 1.65}, "Bader_charges": {"M": 3.22, "X": -1.48}, "gap_at_Γ_eV": {"r²SCAN+rVV10": 2.72, "PBE0-D3(BJ)": 4.84}}, "before the top": {"distances_Å": {"M–X": 1.63, "M–Y": 2.68, "Y–H": 1.0, "X–H": 3.53}, "Bader_charges": {"M": 3.22, "X": -1.47, "Y": -1.23, "H": 0.66}, "Y's_neighbours_Å": "H 1.00, C 1.40, Zn 2.15", "other_bonds_changed": {"made": {"O–Zn": 4, "Zn–O(Y)": 1}, "parted": {"O–Zn": 6}}, "gap_at_Γ_eV": {"r²SCAN+rVV10": 2.9, "PBE0-D3(BJ)": 4.98}}, "top": {"distances_Å": {"M–X": 1.7, "M–Y": 2.28, "Y–H": 1.29, "X–H": 1.12}, "Bader_charges": {"M": 3.2, "X": -1.48, "Y": -1.26, "H": 0.65}, "other_bonds_changed": {"made": {"O–Zn": 4, "Zn–O(Y)": 1}, "parted": {"O–Zn": 5}}, "gap_at_Γ_eV": {"r²SCAN+rVV10": 2.62, "PBE0-D3(BJ)": 4.67}}, "products": {"distances_Å": {"M–X": 1.81, "M–Y": 1.79, "Y–H": 2.65, "X–H": 1.01}, "Bader_charges": {"M": 3.22, "X": -1.42, "Y": -1.34, "H": 0.66}, "Y's_neighbours_Å": "C 1.38, Si 1.79, Zn 2.19", "other_bonds_changed": {"made": {"O–Zn": 4}, "parted": {"O–Zn": 4}}, "gap_at_Γ_eV": {"r²SCAN+rVV10": 2.74, "PBE0-D3(BJ)": 4.8}}, "atoms_about_M_at_the_top_Å": "Si(M) 0.00 0.00 0.00; O 0.50 1.39 -0.65; O 1.25 -1.08 -0.19; O -1.20 -0.83 -0.82; O(X) -0.17 -0.07 1.69; H(H) -0.99 0.69 1.60; O(Y) -1.53 1.51 0.76; Zn 0.65 -1.81 -1.93; Zn 1.62 -1.60 1.81; C -2.62 1.37 -0.06; H -2.33 1.45 -1.12; Zn -1.99 -2.20 0.36; Zn -0.38 2.99 0.03; H -3.00 0.35 0.06; O -0.50 -2.96 1.33; Zn -0.22 -0.31 3.70; H -3.36 2.14 0.15; O 0.66 -2.07 3.55; O -0.20 3.92 1.72; O -2.18 -0.29 3.89; O -1.10 2.62 3.79; O -2.84 3.49 1.87", "rates": {"25 °C": {"log10_prefactor_per_s": 15.0, "log10_rate_once_there_per_s": -1.3, "log10_rate_at_1_bar_per_s": -39.7, "its_range_over_the_methods": [-49.0, -39.7], "free_energy_of_reaction_eV": 2.54}, "400 °C": {"log10_prefactor_per_s": 14.0, "log10_rate_once_there_per_s": 6.7, "log10_rate_at_1_bar_per_s": -16.1, "its_range_over_the_methods": [-20.3, -16.1], "free_energy_of_reaction_eV": 3.33}, "900 °C": {"log10_prefactor_per_s": 13.7, "log10_rate_once_there_per_s": 9.5, "log10_rate_at_1_bar_per_s": -8.0, "its_range_over_the_methods": [-10.3, -8.0], "free_energy_of_reaction_eV": 4.36}}}, "doubts": ["Some of these results are doubtful; see the notes after them."], "notes_on_the_results": {"doubts": ["With the gas taken from the path's start, the film relaxes to a form 0.10 eV over its first, so energies over the bare film may be too high by as much, and the barrier off by as much."]}}, {"cell": 2, "atoms_M_and_X": [66, 26], "chosen_for": "being typical", "outcome": "The path has one saddle. The molecule rests on another atom than M, and the barrier includes its move from there, where it may split more easily. With the rest of the film held, the reacting atoms have no unstable vibration at the top, so their softest stands in for it, and any rate is rougher. The products' lowest form is 0.23 eV under the path's own end. M and X are still bonded at the path's end, so any barrier to their parting isn't included.", "over_the_free_gas_and_the_bare_film_eV": {"before the top": {"r²SCAN+rVV10": 2.51, "r²SCAN": 3.04, "rev-vdW-DF2": 2.94, "PBE0-D3(BJ)": 2.65}, "top": {"r²SCAN+rVV10": 2.62, "r²SCAN": 3.15, "rev-vdW-DF2": 3.03, "PBE0-D3(BJ)": 2.76}, "products": {"r²SCAN+rVV10": 1.52, "r²SCAN": 2.05, "rev-vdW-DF2": 1.98, "PBE0-D3(BJ)": 1.65}}, "barrier_eV": {"r²SCAN+rVV10": 0.11, "r²SCAN": 0.11, "rev-vdW-DF2": 0.09, "PBE0-D3(BJ)": 0.12}, "r²SCAN+rVV10": {"zero-point_energies_to_add_eV": {"before the top": 0.13, "top": 0.08, "products": 0.15}, "bare_film": {"M's_neighbours_Å": "O 1.62, O 1.62, O 1.64, O 1.64", "X's_neighbours_Å": "Si 1.62, Zn 1.98, Zn 2.03", "angles_at_X_from_M_degrees": [120, 141], "distances_Å": {"M–X": 1.62}, "Bader_charges": {"M": 3.23, "X": -1.49}, "gap_at_Γ_eV": {"r²SCAN+rVV10": 2.75, "PBE0-D3(BJ)": 4.85}}, "before the top": {"distances_Å": {"M–X": 1.63, "M–Y": 2.87, "Y–H": 1.04, "X–H": 1.41}, "Bader_charges": {"M": 3.23, "X": -1.5, "Y": -1.25, "H": 0.67}, "Y's_neighbours_Å": "H 1.04, C 1.40, Zn 2.06", "other_bonds_changed": {"made": {"Zn–O(Y)": 1}, "parted": {"O(X)–Zn": 1}}, "gap_at_Γ_eV": {"r²SCAN+rVV10": 2.7, "PBE0-D3(BJ)": 4.79}}, "top": {"distances_Å": {"M–X": 1.68, "M–Y": 2.66, "Y–H": 1.44, "X–H": 1.04}, "Bader_charges": {"M": 3.23, "X": -1.5, "Y": -1.25, "H": 0.68}, "other_bonds_changed": {"made": {"Zn–O(Y)": 1}, "parted": {"O(X)–Zn": 1}}, "gap_at_Γ_eV": {"r²SCAN+rVV10": 2.38, "PBE0-D3(BJ)": 4.39}}, "products": {"distances_Å": {"M–X": 3.32, "M–Y": 1.68, "Y–H": 1.73, "X–H": 0.97}, "Bader_charges": {"M": 3.23, "X": -1.3, "Y": -1.38, "H": 0.64}, "Y's_neighbours_Å": "C 1.45, Si 1.68", "other_bonds_changed": {"made": {"O–Zn": 2, "O(X)–Zn": 3}, "parted": {"O(X)–Zn": 2, "O–Zn": 1}}, "gap_at_Γ_eV": {"r²SCAN+rVV10": 2.94, "PBE0-D3(BJ)": 5.04}}, "atoms_about_M_at_the_top_Å": "Si(M) 0.00 0.00 0.00; O 0.60 -1.47 0.19; O -1.37 0.30 -0.85; O 1.33 0.75 -0.63; O(X) -0.38 0.45 1.57; H(H) -0.60 1.45 1.38; O(Y) -0.27 2.58 0.57; H 0.20 2.22 -1.46; Zn 1.93 -1.52 1.60; O -2.43 -1.44 0.85; C -0.37 2.84 -0.77; Zn -2.94 0.39 0.38; H -1.41 2.60 -1.09; Zn 0.24 0.47 3.53; Zn 1.36 3.08 1.56; O 2.62 2.96 0.05; H -0.08 3.86 -1.01; O -3.24 2.20 1.06; O -0.82 2.54 3.37; O -2.28 4.57 -0.04; O 0.63 4.86 1.57; Zn -0.54 5.46 0.24", "rates": {"25 °C": {"log10_prefactor_per_s": 13.4, "log10_rate_once_there_per_s": 11.5, "log10_rate_at_1_bar_per_s": -42.9, "its_range_over_the_methods": [-51.9, -42.9], "free_energy_of_reaction_eV": 2.25}, "400 °C": {"log10_prefactor_per_s": 13.1, "log10_rate_once_there_per_s": 12.3, "log10_rate_at_1_bar_per_s": -17.8, "its_range_over_the_methods": [-21.7, -17.8], "free_energy_of_reaction_eV": 3.04}, "900 °C": {"log10_prefactor_per_s": 13.0, "log10_rate_once_there_per_s": 12.5, "log10_rate_at_1_bar_per_s": -9.1, "its_range_over_the_methods": [-11.3, -9.1], "free_energy_of_reaction_eV": 4.04}}}}, {"cell": 3, "atoms_M_and_X": [66, 9], "chosen_for": "being typical", "no_result": "r²SCAN+rVV10 gave no result here. The products fell back."}, {"cell": 3, "atoms_M_and_X": [72, 31], "chosen_for": "a low top and low products", "outcome": "The path has 2 saddles. The barrier counts from another minimum of the molecule's, which lies 0.76 eV under the path's start. The molecule rests on another atom than M, and the barrier includes its move from there, where it may split more easily. By its atoms' positions, the film at the minimum before the top is in another of this cell's known forms, which with no gas lies 0.22 eV under this bond's reference, so that energy counts from that form. By its atoms' positions, the film at the products is in another of this cell's known forms, which with no gas lies 0.22 eV under this bond's reference, so that energy counts from that form. The steps' energies, and any difference from the path's start or end, don't allow for that.", "over_the_free_gas_and_the_bare_film_eV": {"before the top": {"r²SCAN+rVV10": -0.73, "r²SCAN": -0.23, "rev-vdW-DF2": -0.3, "PBE0-D3(BJ)": -0.56}, "top": {"r²SCAN+rVV10": 0.69, "r²SCAN": 1.22, "rev-vdW-DF2": 1.06, "PBE0-D3(BJ)": 0.94}, "products": {"r²SCAN+rVV10": -0.69, "r²SCAN": -0.15, "rev-vdW-DF2": -0.35, "PBE0-D3(BJ)": -0.41}}, "barrier_eV": {"r²SCAN+rVV10": 1.43, "r²SCAN": 1.45, "rev-vdW-DF2": 1.36, "PBE0-D3(BJ)": 1.5}, "r²SCAN+rVV10": {"zero-point_energies_to_add_eV": {"before the top": 0.06, "top": 0.02, "products": 0.09}, "top's_imaginary_wavenumber_with_the_rest_of_the_film_held_per_cm": 172, "each_step's_start,_saddle_and_end_over_the_path's_start,_at_the_search's_settings,_eV": [[0.0, 0.89, 0.12], [0.12, 0.31, -0.66]], "bare_film": {"M's_neighbours_Å": "O 1.59, O 1.65, O 1.66, O 1.67", "X's_neighbours_Å": "Si 1.66, Zn 1.95, Zn 2.04", "angles_at_X_from_M_degrees": [125, 130], "distances_Å": {"M–X": 1.66}, "Bader_charges": {"M": 3.22, "X": -1.47}, "gap_at_Γ_eV": {"r²SCAN+rVV10": 2.74, "PBE0-D3(BJ)": 4.85}}, "before the top": {"distances_Å": {"M–X": 1.65, "M–Y": 3.02, "Y–H": 1.03, "X–H": 2.79}, "Bader_charges": {"M": 3.22, "X": -1.48, "Y": -1.24, "H": 0.67}, "Y's_neighbours_Å": "H 1.03, C 1.40, Zn 2.14", "other_bonds_changed": {"made": {"O–Zn": 4, "Zn–O(Y)": 1}, "parted": {"O–Zn": 2}}, "gap_at_Γ_eV": {"r²SCAN+rVV10": 2.64, "PBE0-D3(BJ)": 4.77}}, "top": {"distances_Å": {"M–X": 1.79, "M–Y": 2.2, "Y–H": 1.52, "X–H": 1.02}, "Bader_charges": {"M": 3.19, "X": -1.42, "Y": -1.23, "H": 0.62}, "other_bonds_changed": {"made": {"O–Zn": 4}, "parted": {"O–Zn": 1}}, "gap_at_Γ_eV": {"r²SCAN+rVV10": 2.72, "PBE0-D3(BJ)": 4.85}}, "products": {"distances_Å": {"M–X": 3.39, "M–Y": 1.68, "Y–H": 3.85, "X–H": 0.98}, "Bader_charges": {"M": 3.22, "X": -1.26, "Y": -1.39, "H": 0.6}, "Y's_neighbours_Å": "C 1.42, Si 1.68", "other_bonds_changed": {"made": {"O–Zn": 4, "O(X)–Zn": 1}, "parted": {"O–Zn": 3, "O(X)–Zn": 1}}, "gap_at_Γ_eV": {"r²SCAN+rVV10": 2.79, "PBE0-D3(BJ)": 4.91}}, "atoms_about_M_at_the_top_Å": "Si(M) 0.00 0.00 0.00; O -0.39 -1.57 0.23; O -1.06 0.63 -1.08; O 1.26 0.03 -1.12; O(X) 1.14 0.32 1.34; H(H) 0.34 0.53 1.94; O(Y) -1.16 0.64 1.75; O 0.76 2.60 -0.02; Zn 0.15 0.67 -2.77; Zn 2.51 1.72 -0.89; C -1.21 2.00 2.19; H -1.15 2.69 1.35; Zn 1.70 2.54 1.72; Zn 1.59 -0.89 3.03; H -0.40 2.22 2.91; O -0.01 -1.91 3.32; Zn -1.21 -0.35 3.76; H -2.15 2.16 2.75; O 0.60 0.46 4.11; O -3.13 -0.62 3.23; O 2.63 1.84 3.25", "rates": {"25 °C": {"log10_prefactor_per_s": 13.2, "log10_rate_once_there_per_s": -11.0, "log10_rate_at_1_bar_per_s": -11.0, "its_range_over_the_methods": [-18.0, -11.0], "free_energy_of_reaction_eV": -0.04}, "400 °C": {"log10_prefactor_per_s": 12.9, "log10_rate_once_there_per_s": 2.3, "log10_rate_at_1_bar_per_s": -2.3, "its_range_over_the_methods": [-6.3, -2.3], "free_energy_of_reaction_eV": 0.69}, "900 °C": {"log10_prefactor_per_s": 12.9, "log10_rate_once_there_per_s": 6.8, "log10_rate_at_1_bar_per_s": 0.2, "its_range_over_the_methods": [-2.1, 0.2], "free_energy_of_reaction_eV": 1.61}}}}, {"cell": 3, "atoms_M_and_X": [72, 40], "chosen_for": "a low top", "outcome": "The path has one saddle. The barrier counts from another minimum of the molecule's, which lies 0.42 eV under the path's start. That minimum was found close by in another search, which may not be among these runs. The molecule rests on another atom than M, and the barrier includes its move from there, where it may split more easily. With the rest of the film held, the reacting atoms have no unstable vibration at the top, so their softest stands in for it, and any rate is rougher. The products' lowest form is 0.17 eV under the path's own end. By its atoms' positions, the film at the top is in another of this cell's known forms, which with no gas lies 0.22 eV over this bond's reference, so that energy counts from that form. By its atoms' positions, the film at the products is in another of this cell's known forms, which with no gas lies 0.22 eV over this bond's reference, so that energy counts from that form. The steps' energies, and any difference from the path's start or end, don't allow for that. M and X stay bonded in the products.", "over_the_free_gas_and_the_bare_film_eV": {"before the top": {"r²SCAN+rVV10": -1.15, "r²SCAN": -0.64, "rev-vdW-DF2": -0.81, "PBE0-D3(BJ)": -0.97}, "top": {"r²SCAN+rVV10": -0.09, "r²SCAN": 0.43, "rev-vdW-DF2": 0.34, "PBE0-D3(BJ)": 0.11}, "products": {"r²SCAN+rVV10": -0.34, "r²SCAN": 0.18, "rev-vdW-DF2": 0.03, "PBE0-D3(BJ)": -0.15}}, "barrier_eV": {"r²SCAN+rVV10": 1.06, "r²SCAN": 1.07, "rev-vdW-DF2": 1.15, "PBE0-D3(BJ)": 1.08}, "r²SCAN+rVV10": {"zero-point_energies_to_add_eV": {"before the top": 0.11, "top": 0.05, "products": 0.08}, "film_relaxed_lower_by_eV": 0.22, "bare_film": {"M's_neighbours_Å": "O 1.58, O 1.64, O 1.66, O 1.66", "X's_neighbours_Å": "Si 1.58, Zn 1.86", "angles_at_X_from_M_degrees": [136], "distances_Å": {"M–X": 1.58}, "Bader_charges": {"M": 3.22, "X": -1.5}, "gap_at_Γ_eV": {"r²SCAN+rVV10": 2.66, "PBE0-D3(BJ)": 4.79}}, "before the top": {"distances_Å": {"M–X": 1.59, "M–Y": 4.48, "Y–H": 0.98, "X–H": 4.28}, "Bader_charges": {"M": 3.22, "X": -1.5, "Y": -1.2, "H": 0.65}, "Y's_neighbours_Å": "H 0.98, C 1.46, Zn 2.14, Zn 2.26", "other_bonds_changed": {"made": {"O–Zn": 4, "Zn–O(Y)": 1}, "parted": {"O–Zn": 5}}, "gap_at_Γ_eV": {"r²SCAN+rVV10": 2.82, "PBE0-D3(BJ)": 4.92}}, "top": {"distances_Å": {"M–X": 1.72, "M–Y": 2.31, "Y–H": 1.74, "X–H": 0.99}, "Bader_charges": {"M": 3.21, "X": -1.44, "Y": -1.23, "H": 0.65}, "other_bonds_changed": {"made": {"Zn–O(Y)": 1}}, "gap_at_Γ_eV": {"r²SCAN+rVV10": 2.71, "PBE0-D3(BJ)": 4.77}}, "products": {"distances_Å": {"M–X": 1.82, "M–Y": 1.82, "Y–H": 3.04, "X–H": 0.97}, "Bader_charges": {"M": 3.25, "X": -1.39, "Y": -1.34, "H": 0.63}, "Y's_neighbours_Å": "C 1.41, Si 1.82, Zn 1.98", "other_bonds_changed": {"made": {"O–Zn": 2, "O–Si(M)": 1, "Zn–O(Y)": 1}, "parted": {"O–Zn": 3}}, "gap_at_Γ_eV": {"r²SCAN+rVV10": 2.65, "PBE0-D3(BJ)": 4.77}}, "atoms_about_M_at_the_top_Å": "Si(M) 0.00 0.00 0.00; O -0.45 -1.56 0.19; O 1.28 0.38 1.00; O 0.81 0.01 -1.48; O(X) -1.43 0.80 -0.51; H(H) -1.90 0.89 0.36; O(Y) -1.17 0.57 1.90; O 0.70 2.61 -0.25; Zn 1.41 -0.65 2.69; H -1.06 2.58 1.41; C -1.03 1.90 2.27; H -0.10 2.10 2.85; Zn -2.61 1.82 -1.80; Zn -1.25 -0.42 3.70; O -1.17 3.24 -2.11; H -1.81 2.17 3.01; O 0.56 0.40 4.17; O -3.34 2.51 0.91; O -3.26 -0.69 3.15; Zn -4.48 0.91 0.86", "rates": {"25 °C": {"log10_prefactor_per_s": 13.3, "log10_rate_once_there_per_s": -4.6, "log10_rate_at_1_bar_per_s": -4.6, "its_range_over_the_methods": [-6.1, -4.6], "free_energy_of_reaction_eV": 0.3}, "400 °C": {"log10_prefactor_per_s": 12.8, "log10_rate_once_there_per_s": 4.8, "log10_rate_at_1_bar_per_s": 2.9, "its_range_over_the_methods": [-0.9, 2.9], "free_energy_of_reaction_eV": 1.03}, "900 °C": {"log10_prefactor_per_s": 12.6, "log10_rate_once_there_per_s": 8.1, "log10_rate_at_1_bar_per_s": 3.0, "its_range_over_the_methods": [0.8, 3.0], "free_energy_of_reaction_eV": 1.94}}}, "doubts": ["Some of these results are doubtful; see the notes after them."], "notes_on_the_results": {"doubts": ["The path's own end is only 0.10 eV under its top, so the way on to the products' lowest form may pass higher."]}}], "run_times": ["r²SCAN+rVV10 relaxation of the film alone, in VASP, 3 runs (112 atoms): 537 to 803 s each on 16 vCPUs (AMD EPYC, Intel Xeon).", "a search for the reaction's paths with the learned potential PET-MAD and D3(BJ), 3 runs (118 atoms): 4,355 to 5,483 s each on 8 vCPUs (AMD EPYC).", "r²SCAN+rVV10 search for the saddle and its two sides, in VASP, with the learned potential PET-MAD choosing the steps, 6 runs (118 atoms): 3,096 to 17,149 s each on 16 vCPUs (AMD EPYC, Intel Xeon).", "r²SCAN+rVV10 relaxation of the products, in VASP, with the learned potential PET-MAD choosing the steps, 6 runs (118 atoms): 399 to 1,346 s each on 16 vCPUs (AMD EPYC, Intel Xeon).", "r²SCAN+rVV10 relaxation of the film once the gas is taken out, in VASP, with the learned potential PET-MAD choosing the steps, 7 runs (112 atoms): 441 to 4,572 s each on 16 vCPUs (AMD EPYC, Intel Xeon).", "a search for the molecule's other poses with the learned potential PET-MAD and D3(BJ), 5 runs (118 atoms): 142 to 229 s each on 4 vCPUs (AMD EPYC, Intel Xeon).", "single points in r²SCAN+rVV10, then rev-vdW-DF2, then r²SCAN, then PBE0-D3(BJ), in VASP, 20 runs (6 to 118 atoms): 226 to 5,231 s each on 16 vCPUs (AMD EPYC, Intel Xeon).", "r²SCAN+rVV10 vibrations of the reacting atoms, by finite differences, in VASP, 20 runs (112 to 118 atoms): 1,452 to 7,982 s each on 16 vCPUs (AMD EPYC, Intel Xeon).", "r²SCAN+rVV10 single points with no spin, opposed spins and as a triplet, in VASP, 10 runs (118 atoms): 940 to 3,545 s each on 16 vCPUs (AMD EPYC, Intel Xeon).", "r²SCAN+rVV10 relaxation of the intact molecule, in VASP, with the learned potential PET-MAD choosing the steps (118 atoms): 191 s on 16 vCPUs (AMD EPYC).", "r²SCAN+rVV10 relaxation and vibrations of the free gas, in VASP (6 atoms): 964 s on 16 vCPUs (AMD EPYC)."]}